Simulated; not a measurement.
{"reaction": "Ta(NtBu)(OtBu)3 → Ta(NtBu)(OH)(OtBu)2 + Me2C=CH2", "what": "Loss of an alkene from OtBu in tris(tert-butoxo)(tert-butylimido)tantalum, in the gas", "ligands": {"NtBu": "tert-butylimido", "OtBu": "tert-butoxo", "OH": "hydroxo"}, "about": "Each species is calculated as one uncharged molecule in vacuum, in its lowest form found, whatever its form in a real solid, liquid or vapour. Molecules are chosen to fill series, and some have never been made.", "series": ["Loss of an alkene from OtBu in M(NtBu)(OtBu)3, in the gas", "Loss of an alkene from X in Ta(NtBu)X3, in the gas", "Loss of an alkene from OtBu in Ta(OtBu)3Z (Z doubly bound), in the gas"], "method": {"program": "The DFT code, in Gaussian basis sets, with all electrons and scalar relativity (X2C).", "structures": "Shapes, conformers and spins were searched with the learned potential OrbMol-v2. The lowest few of each spin were then relaxed in PBE0-D3(BJ), which also gave the harmonic vibrations. That used x2c-TZVPPall on C and H, and the energies' basis on other atoms.", "energies": "Single points on those structures, each with a search for lower electronic states, in x2c-TZVPPall (quadruple zeta from K on) with added diffuse functions, and with no counterpoise correction. Open shells are unrestricted, and so is a singlet where that lowers it. Each species has the spin that is lowest in ωB97M-V, which is the main method. ωB97M(2) is a double hybrid.", "thermal_terms": "An ideal gas at 1 bar, of rigid rotors with PBE0-D3(BJ)'s unscaled harmonic vibrations. The entropy of modes under about 100 cm⁻¹ is damped by Grimme's formula. Only one conformer counts, so entropies and free energies of floppy molecules are rough. All the methods share these terms, and the spin–orbit shift.", "charges_and_bond_orders": "Intrinsic charges and spin populations come from the DFT code's own form of intrinsic atomic orbitals, and bond orders are Wiberg–Mayer indices in similar orbitals.", "spin_orbit_coupling": "Its shift is that of self-consistent two-component PBE0, in a triple-zeta basis with spin–orbit core potentials on heavy atoms. A light degenerate radical has its first-order lowering instead, and a free F, Cl or Br atom has its hydride's shift plus that lowering (an atom's from the DFT code's built-in PBE atom)."}, "check_against_measurements": "This kind of step is unchecked, as the check had no such case. On 16 measured enthalpies of reductive elimination (of H2, CH4, SiH4 or a halogen, mostly from groups 13 and 14), ωB97M-V is off by a mean of 11 kJ/mol (3.7%), and passes the marks that were set beforehand.", "check_of_the_search": "Of 139 random reactions that were searched again, with 2.5 times the effort and other random starts, 0 of 263 species and 2 of 32 saddles came out over 4 kJ/mol lower. The largest fall in a barrier was 41 kJ/mol (13%). The reaction enthalpies moved by a mean of 0.1 kJ/mol (0.04%). That leaves out 1 whose repeat hadn't ended.", "products_less_reactants": {"enthalpy_at_298_K_kJ_per_mol": {"ωB97M-V": 78.2, "PBE0-D3(BJ)": 81.9, "r²SCAN-D4": 78.0, "ωB97M(2)": 82.6}, "agreement": "The 4 values agree on its sign. They span 5 kJ/mol, or 6% of ωB97M-V's.", "its_parts_kJ_per_mol": {"ωB97M-V electronic energy": 88.3, "spin–orbit shift": 0.0, "PBE0-D3(BJ) zero-point energy": -12.0, "heating to 298 K": 1.8}, "PBE0-D3(BJ)_entropy_at_298_K_J_per_mol_K": 203, "ωB97M-V_Gibbs_energy_at_1_bar_kJ_per_mol": {"298 K": 18, "500 K": -26, "700 K": -70}, "D3(BJ)_dispersion's_part_of_PBE0's_value_kJ_per_mol": 22.5}, "barrier": {"path": "One step, in the reactant's spin, in which a hydrogen moves from the alkyl group's second carbon to the ligand's donor atom, whose bond to that group breaks. No other mechanism was searched, and one may be faster.", "search": "It's the lowest found in 48 tries with the learned potential OrbMol-v2, refined in PBE0-D3(BJ). Only the potential's own saddle, which lies close by, was followed downhill to both sides.", "check_against_measurements": "This kind of step is unchecked, as the check had no such case. A check on 9 measured activation energies (of β-hydride elimination from alkyls of B, Al and Ga, and of the decay of SiH4, Si2H6 and GeH4) missed its marks, as only 5 gave a saddle in PBE0. With ωB97M-V added for such saddles, 9 of the same cases give one, and ωB97M-V is off by a mean of 10 kJ/mol (6.3%), and most on Si2H6, whose saddle lies under its products. Its changes between like molecules are 83% off, and too few are clear for a verdict.", "from_the_separate_reactants_to_the_saddle_without_tunnelling": {"enthalpy_at_298_K_kJ_per_mol": {"ωB97M-V": 239.5, "PBE0-D3(BJ)": 231.0, "r²SCAN-D4": 213.3, "ωB97M(2)": 241.5}, "agreement": "The 4 values agree on its sign. They span 28 kJ/mol, or 12% of ωB97M-V's.", "its_parts_kJ_per_mol": {"ωB97M-V electronic energy": 259.3, "spin–orbit shift": -0.2, "PBE0-D3(BJ) zero-point energy": -21.1, "heating to 298 K": 1.4}, "PBE0-D3(BJ)_entropy_at_298_K_J_per_mol_K": 26, "ωB97M-V_Gibbs_energy_at_1_bar_kJ_per_mol": {"298 K": 232, "500 K": 227, "700 K": 222}, "D3(BJ)_dispersion's_part_of_PBE0's_value_kJ_per_mol": -0.3}, "saddle_in_PBE0-D3(BJ)": {"imaginary_wavenumber_cm⁻¹": 1400, "breaking": [{"bond": "C–H", "length_Å": 1.247, "order": 0.51}, {"bond": "O–C", "length_Å": 2.228, "order": 0.2}], "forming": [{"bond": "O–H", "length_Å": 1.439, "order": 0.24}], "moving_hydrogen's_intrinsic_charge_e": 0.33, "centre's_intrinsic_charge_e": 1.58, "atoms_Å": "Ta 0.000 0.000 0.000; C -3.163 2.174 -1.241; C -2.745 0.729 -1.522; C -3.828 -0.212 -0.987; C -2.618 0.526 -3.034; N -1.499 0.450 -0.882; H -3.288 2.331 -0.169; H -2.400 2.870 -1.598; H -4.107 2.415 -1.737; H -3.919 -0.106 0.095; H -3.570 -1.250 -1.206; H -4.799 0.004 -1.441; H -1.895 1.229 -3.455; H -3.576 0.683 -3.536; H -2.276 -0.488 -3.250; C 0.732 2.836 -2.546; C 1.749 1.813 -2.860; C 3.079 1.946 -2.415; C 1.371 0.731 -3.795; O 1.419 0.609 -1.014; H 1.066 3.516 -1.764; H 0.550 3.416 -3.459; H -0.205 2.362 -2.251; H 2.614 1.260 -1.482; H 3.386 2.906 -2.017; H 3.841 1.360 -2.915; H 1.427 1.145 -4.810; H 2.062 -0.108 -3.733; H 0.353 0.391 -3.619; C -0.862 -3.269 -1.452; C -0.493 -3.133 0.018; C 0.501 -4.211 0.423; C -1.738 -3.196 0.893; O 0.135 -1.886 0.218; H -1.357 -4.222 -1.647; H -1.533 -2.459 -1.743; H 0.036 -3.211 -2.070; H 0.783 -4.088 1.470; H 1.403 -4.137 -0.186; H 0.073 -5.207 0.293; H -1.464 -3.070 1.942; H -2.430 -2.398 0.618; H -2.250 -4.154 0.781; C -0.703 3.066 1.971; C -0.661 1.677 2.594; C -2.070 1.138 2.797; C 0.099 1.702 3.911; O 0.039 0.814 1.722; H 0.312 3.434 1.809; H -1.216 3.026 1.009; H -1.229 3.771 2.618; H -2.643 1.779 3.469; H -2.029 0.135 3.225; H -2.587 1.083 1.838; H -0.392 2.357 4.633; H 1.117 2.061 3.751; H 0.152 0.697 4.332"}}, "rates": {"method": "Transition-state theory for this one path, with no tunnelling or recrossing. It's capped where the step or its reverse would outrun the collisions of hard spheres 5 Å across. It's the forward rate alone, in the high-pressure limit, so a small molecule at a reactor's pressure can be far slower, and a surface far faster. The rates aren't checked against measurements, and an error of 10 kJ/mol changes one 8-fold at 300 °C. The methods share their entropies, whose error can be tenfold too, and isn't in the spread.", "200 °C": {"log10_of_the_rate_per_s": {"ωB97M-V": -12.1, "PBE0-D3(BJ)": -11.2, "r²SCAN-D4": -9.3, "ωB97M(2)": -12.4}, "spread_across_methods_in_powers_of_ten": 3.1, "in_ωB97M-V": {"set_by": "the saddle", "ΔH_kJ_per_mol": 240, "log10_of_the_prefactor_of_exp(−ΔH/RT)_per_s": 14.4}}, "300 °C": {"log10_of_the_rate_per_s": {"ωB97M-V": -7.5, "PBE0-D3(BJ)": -6.7, "r²SCAN-D4": -5.1, "ωB97M(2)": -7.6}, "spread_across_methods_in_powers_of_ten": 2.6, "in_ωB97M-V": {"set_by": "the saddle", "ΔH_kJ_per_mol": 240, "log10_of_the_prefactor_of_exp(−ΔH/RT)_per_s": 14.4}}, "400 °C": {"log10_of_the_rate_per_s": {"ωB97M-V": -4.2, "PBE0-D3(BJ)": -3.5, "r²SCAN-D4": -2.1, "ωB97M(2)": -4.3}, "spread_across_methods_in_powers_of_ten": 2.2, "in_ωB97M-V": {"set_by": "the saddle", "ΔH_kJ_per_mol": 240, "log10_of_the_prefactor_of_exp(−ΔH/RT)_per_s": 14.5}}}, "species": [{"species": "Ta(NtBu)(OtBu)3", "name": "tris(tert-butoxo)(tert-butylimido)tantalum", "formula": "C16H36NO3Ta", "spin": "singlet", "starts_relaxed": {"by the learned potential": 48, "by DFT, until clearly higher": 2}, "in_PBE0-D3(BJ)": {"bonds_to_the_centre": [{"ligand": "NtBu", "count": 1, "distances_Å": {"Ta–N": 1.774}, "bond_order": 1.94, "relaxed_force_constant_N_per_m": 750, "ligand's_intrinsic_charge_e": -0.51}, {"ligand": "OtBu", "count": 3, "distances_Å": {"Ta–O": 1.893}, "bond_order": 0.94, "relaxed_force_constant_N_per_m": 395, "ligand's_intrinsic_charge_e": -0.36}], "angles_degrees": {"N–Ta–O": [110], "O–Ta–O": [109]}, "centre's_charge_e": {"intrinsic": 1.6, "Bader": 2.76}, "dipole_moment_D": 0.81, "highest_filled_level_eV": -6.7, "orbital_gap_eV": 6.42, "zero_point_energy_kJ_per_mol": 1322.9, "entropy_at_298_K_J_per_mol_K": 759, "strongest_harmonic_infrared_bands_[cm⁻¹,km/mol]": [[1029, 931], [1214, 504], [1354, 220], [3132, 217], [3137, 255]], "atoms_Å": "Ta 0.000 0.000 0.000; C -3.238 2.053 -1.088; C -2.814 0.619 -1.405; C -3.874 -0.351 -0.882; C -2.677 0.452 -2.918; N -1.558 0.341 -0.777; H -3.372 2.183 -0.013; H -2.477 2.758 -1.426; H -4.181 2.299 -1.583; H -3.963 -0.269 0.203; H -3.604 -1.380 -1.125; H -4.849 -0.138 -1.326; H -1.946 1.159 -3.315; H -3.632 0.630 -3.418; H -2.342 -0.558 -3.161; C 0.957 2.652 -2.336; C 1.743 1.353 -2.258; C 3.238 1.627 -2.229; C 1.385 0.433 -3.416; O 1.417 0.695 -1.045; H 1.207 3.295 -1.490; H 1.183 3.190 -3.259; H -0.113 2.443 -2.306; H 3.489 2.257 -1.374; H 3.557 2.134 -3.141; H 3.791 0.690 -2.139; H 1.632 0.896 -4.373; H 1.935 -0.506 -3.333; H 0.316 0.212 -3.403; C -0.798 -3.275 -1.444; C -0.381 -3.132 0.011; C 0.650 -4.186 0.383; C -1.589 -3.209 0.932; O 0.237 -1.868 0.187; H -1.280 -4.239 -1.619; H -1.498 -2.482 -1.711; H 0.074 -3.200 -2.096; H 0.967 -4.053 1.419; H 1.527 -4.099 -0.260; H 0.235 -5.190 0.273; H -1.279 -3.076 1.970; H -2.303 -2.422 0.680; H -2.090 -4.174 0.841; C -0.793 2.995 2.057; C -0.652 1.599 2.643; C -2.017 0.974 2.889; C 0.165 1.630 3.924; O 0.059 0.794 1.717; H 0.192 3.422 1.861; H -1.346 2.954 1.117; H -1.326 3.655 2.744; H -2.595 1.567 3.601; H -1.904 -0.035 3.289; H -2.573 0.913 1.952; H -0.329 2.240 4.684; H 1.153 2.049 3.730; H 0.290 0.620 4.317"}}, {"species": "Ta(NtBu)(OH)(OtBu)2", "name": "bis(tert-butoxo)(tert-butylimido)(hydroxo)tantalum", "formula": "C12H28NO3Ta", "spin": "singlet", "starts_relaxed": {"by the learned potential": 48, "by DFT, until clearly higher": 2}, "in_PBE0-D3(BJ)": {"bonds_to_the_centre": [{"ligand": "NtBu", "count": 1, "distances_Å": {"Ta–N": 1.77}, "bond_order": 1.97, "relaxed_force_constant_N_per_m": 759, "ligand's_intrinsic_charge_e": -0.5}, {"ligand": "OH", "count": 1, "distances_Å": {"Ta–O": 1.917}, "bond_order": 0.92, "relaxed_force_constant_N_per_m": 368, "ligand's_intrinsic_charge_e": -0.4}, {"ligand": "OtBu", "count": 2, "distances_Å": {"Ta–O": 1.889}, "bond_order": 0.95, "relaxed_force_constant_N_per_m": 401, "ligand's_intrinsic_charge_e": -0.36}], "angles_degrees": {"N–Ta–O": [109, 110], "O–Ta–O": [108, 109, 110]}, "centre's_charge_e": {"intrinsic": 1.61, "Bader": 2.76}, "dipole_moment_D": 1.52, "highest_filled_level_eV": -6.81, "orbital_gap_eV": 6.45, "zero_point_energy_kJ_per_mol": 1027.6, "entropy_at_298_K_J_per_mol_K": 672, "strongest_harmonic_infrared_bands_[cm⁻¹,km/mol]": [[1028, 479], [1212, 245], [1355, 258], [3132, 149], [3138, 162]], "atoms_Å": "Ta 0.000 0.000 0.000; C 0.091 1.889 -3.519; C -0.218 2.397 -2.111; C -1.631 2.981 -2.080; C 0.790 3.478 -1.722; N -0.128 1.317 -1.175; H -0.604 1.095 -3.798; H 1.105 1.489 -3.568; H 0.004 2.696 -4.250; H -1.716 3.829 -2.763; H -1.879 3.319 -1.073; H -2.361 2.227 -2.378; H 0.752 4.318 -2.421; H 0.575 3.853 -0.720; H 1.803 3.071 -1.724; O 0.353 0.731 1.737; H 0.446 1.652 1.972; C 1.602 -1.802 -2.771; C 2.354 -1.480 -1.489; C 3.137 -2.688 -1.003; C 3.271 -0.282 -1.684; O 1.405 -1.167 -0.481; H 0.928 -2.645 -2.609; H 2.294 -2.062 -3.574; H 1.012 -0.941 -3.087; H 2.464 -3.530 -0.834; H 3.887 -2.984 -1.739; H 3.643 -2.457 -0.064; H 3.793 -0.052 -0.754; H 2.687 0.591 -1.978; H 4.014 -0.483 -2.458; C -3.731 0.089 -0.108; C -2.904 -1.118 -0.520; C -3.506 -2.401 0.032; C -2.768 -1.193 -2.033; O -1.609 -0.989 0.047; H -3.798 0.146 0.979; H -3.266 1.005 -0.476; H -4.742 0.026 -0.516; H -3.566 -2.351 1.120; H -2.887 -3.256 -0.241; H -4.511 -2.558 -0.365; H -2.155 -2.050 -2.316; H -2.290 -0.287 -2.410; H -3.746 -1.295 -2.507"}}, {"species": "Me2C=CH2", "name": "isobutene", "formula": "C4H8", "smiles": "C=C(C)C", "spin": "singlet"}], "run_times": ["search over shapes, conformers and spins, with the learned potential OrbMol-v2, 3 runs (12 to 57 atoms): 18 to 873 s each on 4 vCPUs (AMD EPYC, Intel Xeon).", "PBE0-D3(BJ) relaxations and vibrations, in the DFT code, 2 runs (45 to 57 atoms): 746 to 1,220 s each on 32 vCPUs (AMD EPYC).", "single points in four functionals, with PBE0's charges and bond orders, in the DFT code, 3 runs (45 to 57 atoms): 267 to 470 s each on 32 vCPUs (AMD EPYC).", "PBE0-D3(BJ) relaxations and vibrations, in the DFT code (12 atoms): 16 s on 4 vCPUs (AMD EPYC).", "single points in four functionals, with PBE0's charges and bond orders, in the DFT code (12 atoms): 53 s on 4 vCPUs (AMD EPYC).", "PBE0 single points without and with spin–orbit coupling, in the DFT code, 3 runs (45 to 57 atoms): 52 to 80 s each on 16 vCPUs (AMD EPYC).", "PBE0 single points without and with spin–orbit coupling, in the DFT code (12 atoms): 4 s on 4 vCPUs (AMD EPYC).", "search for the saddle point, with the learned potential OrbMol-v2 (57 atoms): 1,658 s on 4 vCPUs (Intel Xeon).", "PBE0-D3(BJ) saddle search and vibrations, in the DFT code (57 atoms): 800 s on 32 vCPUs (AMD EPYC)."]}